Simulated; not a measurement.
{"formula": "CoGaAlO4", "space_group": "P4_1", "property": "magnetic ground state among collinear orders", "method": {"name": "r²SCAN+U (U = 2.3 eV on Co)", "program": "dft", "known_error": "On oxides and halides with a U in our tests, it told rightly whether a magnet has a net moment or is an antiferromagnet in 158 of 184, missed measured ordered moments by 0.3 μB on average, and gave an order to 10 of 11 that really have none. Its competing phases and elements may have used one too. Put on one zero, their energies agreed within 0.13 meV per atom in nine of ten, but about one magnetic run in fifty ended in another state."}, "notes": ["The moments are spins alone, and a site's is that within a sphere whose radius is about 0.4 of its atom's shortest bond.", "A label such as O2 counts that element's sites, in the structure's order.", "In our tests on oxides, the gap in r²SCAN with a U missed measured ones by 0.5 eV on average, and was about as often too wide as too narrow.", "With a U, an order of the d orbitals can distort a crystal far more than it really does."], "caution": "Some of these results are doubtful; see the notes after them.", "values": {"magnetic_order": "antiferromagnetic", "kind_of_order_is_decided_in_this_method": true, "net_moment_μB_per_formula_unit": 0.0, "site_moments_μB": {"Co": [2.58, -2.58], "O2": [0.08, -0.08], "O1": [0.07, -0.07], "O3": [0.03, -0.03]}, "list_of_orders": [{"order": "the ground state's order (spins opposed in none of the Co–Co pairs at 2.86 Å, none at 4.95 Å and all at 5.02 Å)", "energy_meV_per_magnetic_atom": -2.4}, {"order": "spins opposed in none of the Co–Co pairs at 2.86 Å, none at 4.95 Å and half at 5.02 Å", "energy_meV_per_magnetic_atom": -1.2}, {"order": "parallel spins", "energy_meV_per_magnetic_atom": 0}, {"order": "spins opposed in half of the Co–Co pairs at 2.86 Å, all at 4.95 Å and none at 5.02 Å", "energy_meV_per_magnetic_atom": 0.5}, {"order": "spins opposed in all of the Co–Co pairs at 2.86 Å, none at 4.95 Å and all at 5.02 Å", "energy_meV_per_magnetic_atom": 2.4}]}, "structure": {"cell": {"a": 5.818, "c": 8.104}, "sites": [["Co", "4a", 0.0002, 0.245, 0], ["Ga", "4a", 0.2566, 0.7427, 0.1243], ["Al", "4a", 0.2481, 0.4994, 0.7489], ["O", "4a", 0.0152, 0.7271, 0.7549], ["O", "4a", 0.0178, 0.268, 0.7424], ["O", "4a", 0.2674, 0.4845, 0.9842], ["O", "4a", 0.2697, 0.5138, 0.5149]], "relaxed_in": "r²SCAN+U (U = 2.3 eV on Co)", "starting_structure": "a calculated one from the Open Quantum Materials Database"}, "ground_state": {"method": "r²SCAN+U", "program": "dft", "energy_above_hull_meV_per_atom": 6}, "notes_on_the_results": {"notes": ["By their coarse meshes of k-points, the list's energies can be several meV off.", "The crystal's structure is within 0.1 Å of space group P4_122.", "The crystal's relaxation began in space group P4_122 with 28 atoms in the primitive cell, and didn't keep that symmetry.", "Spins are parallel out to 4.95 Å, and opposed in all of the Co–Co pairs at 5.02 Å and in all at 5.04 Å. The spins form (110) layers 2.1 Å apart, two up and two down.", "This is the lowest state found from 11 collinear starts. The list's distances and energies, per Co, are from rougher runs with fewer k-points, on the structure relaxed from parallel spins. With the two compared states relaxed and with the full k-points, this state lies 2.4 meV per Co below parallel spins. The list leaves out further states, from +2.1 up.", "The electrons with a U may settle in several states, and this is the lowest that a search found in this cell. The orbitals with a U have less symmetry than the starting structure, and the atoms were free to follow."]}}